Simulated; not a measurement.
{"formula": "RuO2", "space_group": "Pbcn", "property": "plasma frequency and Fermi velocity", "method": {"name": "r²SCAN", "program": "The DFT code and BoltzTraP2 26.3.1", "known_error": "In our tests on 28 metals, its plasma frequencies missed the measured ones by 13% in the median and were mostly too high, most of all in the magnets Fe and FeSn, at 1.7 and 2.6 times the measured."}, "notes": ["BoltzTraP2 interpolated the bands from 1863 irreducible k-points. The sums over the Fermi surface are at 300 K, without spin–orbit coupling. The plasma frequency is Drude's, unscreened. All electrons are taken to have one mean free path λ, which isn't calculated. Correlations that make electrons heavier are left out.", "These are the figures of the magnetic order that is given, and can change much with that order.", "The remaining notes are on the crystal's structure and ground state.", "Without a U, r²SCAN can turn an insulating oxide or halide with moments into a metal.", "r²SCAN can give a metal moments that are too large, or that the real one lacks, and can choose the wrong order."], "caution": "Some of these results are doubtful; see the notes after them.", "structure": {"cell": {"a": 4.349, "b": 5.575, "c": 5.119}, "sites": [["Ru", "4c", 0, 0.1442, 0.25], ["O", "8d", 0.2375, 0.1155, 0.5819]], "relaxed_in": "r²SCAN", "starting_structure": "a calculated one from the Open Quantum Materials Database"}, "values": {"plasma_frequency_eV": 0.88, "rms_fermi_velocity_1e5_m_per_s": 1.46, "resistivity_times_mean_free_path_1e-16_ohm_m2": 107, "lowest_plasma_frequency_eV": 0.44, "highest_plasma_frequency_eV": 1.3, "resistivity_times_mean_free_path_along_best_axis_1e-16_ohm_m2": 52.8, "resistivity_times_mean_free_path_along_worst_axis_1e-16_ohm_m2": 307}, "measured": ["Measured on RuO2 (P42/mnm): plasma energy 5.22 eV (Drude term of Drude-Lorentz fit, bulk)."], "ground_state": {"method": "r²SCAN", "program": "dft", "energy_above_hull_meV_per_atom": 49, "magnetic_order": "antiferromagnetic"}, "notes_on_the_results": {"notes": ["The plasma frequency is 1.30 eV along a, 0.66 along b and 0.44 along c, with a root mean square of 0.88. On their own k-mesh, these sums have 0.14 states per eV and atom at the Fermi level.", "The resistivity times λ is 52.8 × 10⁻¹⁶ Ω m² along a, 168 along b and 307 along c, with a harmonic mean of 107.", "In this method it has few carriers, whose number rests on a slight overlap of the bands, so these figures are only rough.", "The remaining notes are on the crystal's structure and ground state.", "The crystal lies 49 meV per atom above another structure of this formula, a measured one (COD 9007541) in space group P4_2/mnm.", "The ground state leaves out spin–orbit coupling, which is strong on Ru, and can change or remove the moments, and with them the order and any gap."]}, "run_times": {"this_property": ["r²SCAN single point with band energies, 9 runs (12 atoms, 672 k-points, spin-polarised): from 29 s (bands at 112 k-points) to 51 s (bands at 320 k-points) on 16 vCPUs, summing to 5.7 min.", "BoltzTraP2, band interpolation and Boltzmann transport, 4 runs (12 atoms): from 5 s (14 bands, 112 irreducible k-points) to 21 s (16 bands, 1,863 irreducible k-points) on 4 vCPUs (Intel Xeon), summing to 38 s.", "Together these used 94 vCPU-minutes."]}}